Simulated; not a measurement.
{"formula": "AgAlGeO4", "space_group": "I-4", "property": "surface energy and band edges", "of": {"face": "(1 1 2)", "terminations": ["half a plane of O, with AgAlGe at 1.69 Å beneath it as cut", "half a plane of O, with 2 O at 0.57 Å and AgAlGe at 0.94 Å beneath it as cut"]}, "method": {"name": "r²SCAN on a slab, with HSE06 for the band edges that are marked so", "program": "dft", "known_error": "In our tests on ten faces, ionisation energies were on average 0.4 eV off in HSE06 and 0.8 in r²SCAN, and up to 1.1 and 1.7 too low (MgO), and seven faces' affinities 0.3 and 0.4 eV off on average, and up to 0.9 and 1.2; the surface energy is untested."}, "notes": ["The cut parts groups that share a corner in the crystal, and leaves the bridging O on only one of them. Such a face may bond again in a way that wasn't found, and lie much lower.", "The band edges are the crystal's own, and leave out the face's states in the gap, which either side may hold.", "The cut leaves half of one plane on each side, and a face that ends in a whole plane can have very different values.", "The cut breaks 5.3 Ag–O (2.40 Å) and 5.3 Al–O (1.76 Å) bonds per nm², for the two new faces together.", "The slab's two sides differ, so its energy and stress are their means, and any pair of numbers is in the order of the terminations.", "The slab is bare and stoichiometric. A learned potential (PET-OMat) chose its cut and starting positions, from which r²SCAN relaxed it, with its middle held. A reconstruction may have been missed.", "The remaining notes are on the crystal's structure and ground state.", "r²SCAN puts Cu's and Ag's filled d levels too high, so such a compound's gap is typically 0.8 to 1.5 eV too narrow, and can close."], "caution": "Some of these results are doubtful; see the notes after them.", "values": {"mean_surface_energy_J_per_m2": 1.18, "ionisation_energy_eV": [6.42, 7.28], "electron_affinity_eV": [4.25, 5.11], "ionisation_energy_hse06_eV": [7.3, 8.24], "electron_affinity_hse06_eV": [3.83, 4.78], "filled_surface_states_above_valence_top_eV": 0.48, "mean_tensile_surface_stress_averaged_over_directions_N_per_m": -0.4, "outer_atoms_move_out_from_slab_middle_A": [{"O": -0.91}, {"O": -0.17}]}, "structure": {"cell": {"a": 5.059, "c": 7.82}, "sites": [["Ag", "2a", 0, 0, 0], ["Al", "2b", 0, 0, 0.5], ["Ge", "2c", 0, 0.5, 0.25], ["O", "8g", 0.1417, 0.2533, 0.3764]], "relaxed_in": "r²SCAN", "starting_structure": "a calculated one from the Alexandria database", "slab": {"atoms": 42, "thickness_A": 15.8, "surface_cell": {"a": 5.3, "b": 7.15, "gamma": 90.0}}}, "ground_state": {"method": "r²SCAN", "program": "dft", "energy_above_hull_meV_per_atom": 63, "magnetic_order": "none"}, "notes_on_the_results": {"notes": ["Relaxing forms new Al–O bonds of 1.86 Å in place of severed ones.", "It moves O atoms by up to 2.3 Å, so the values are of a face that has rearranged, and may no longer end as it was cut.", "The surface stress isn't converged with thickness: a thinner slab gives 0.1 N/m."]}, "run_times": {"this_property": ["The learned potential PET-OMat, first guess at the structure, which DFT may not use (7 atoms): 7 s on 4 vCPUs (AMD EPYC).", "The learned potential PET-OMat, screening and relaxations of candidate slabs, 5 runs (at most 128 atoms): from 1.7 min (1 face) to 10 min (13 faces) on 16 vCPUs (AMD EPYC), summing to 19 min.", "r²SCAN single point, 16 runs: from 10 s (28 atoms, 16 k-points, cell with vacuum) to 3.0 min (77 atoms, 55 k-points, cell with vacuum) on 16 vCPUs, summing to 13 min.", "r²SCAN single point, 10 runs: from 10 s (7 atoms, 120 k-points) to 54 s (35 atoms, 12 k-points, cell with vacuum) on 4 vCPUs (Intel Xeon), summing to 3.7 min.", "r²SCAN relaxation in a fixed cell, 7 runs (cell with vacuum): from 23 s (56 atoms, 9 k-points, 7 steps) to 62 s (42 atoms, 16 k-points, 6 steps) on 16 vCPUs, summing to 4.5 min.", "r²SCAN single point with band energies, 3 runs (cell with vacuum): from 41 s (49 atoms, 12 k-points, bands at 22 k-points) to 2.2 min (42 atoms, 16 k-points, bands at 38 k-points) on 16 vCPUs, summing to 3.9 min.", "r²SCAN single point with band energies, 2 runs (7 atoms, bands at 1 k-point): 8 s (4×4×4 k-mesh) and 11 s (5×5×5 k-mesh) on 4 vCPUs (Intel Xeon).", "HSE06 single point with band energies (7 atoms, 5×5×5 k-mesh, bands at 2 k-points): 16 s on 16 vCPUs (Intel Xeon).", "HSE06 single point, 3 runs (cell with vacuum): from 26 s (28 atoms, 9 k-points) to 45 s (35 atoms, 6 k-points) on 16 vCPUs, summing to 1.7 min.", "Together these used 12 vCPU-hours.", "These runs were for 7 cuts of its faces together."]}}